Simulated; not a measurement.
{"formula": "VBO3", "space_group": "P2_1/m", "property": "magnetocrystalline anisotropy and orbital moments", "method": {"name": "r²SCAN with spin–orbit coupling, in the projected form, by second variation, without the spins' canting", "program": "dft", "known_error": "Our tests hardly cover such a crystal, and so don't give its error. r²SCAN has no unique form for spins that can tilt. On 60 random magnets with small cells, in the DFT code but with older PAW data and coarser k-meshes, the spin–orbit part in its multicollinear form, which we trust less, differed from the projected form's by a median of 21%, and had the other sign for 6."}, "notes": ["The remaining notes are on the crystal's structure and ground state.", "In our tests on oxides, the gap in r²SCAN with a U missed measured ones by 0.5 eV on average, and was about as often too wide as too narrow.", "r²SCAN+U can choose the wrong magnetic order, or give one to a crystal that really has none.", "With a U, an order of the d orbitals can distort a crystal far more than it really does."], "caution": "Some of these results are doubtful; see the notes after them.", "values": {"anisotropy_constant_MJ_per_m3": 0.065, "anisotropy_energy_meV_per_magnetic_atom": 0.019, "easy_axis": "b", "hard_axis": "[1 0 0.40]", "direction_is_clear_of_the_known_error": false, "spin_magnetisation_T": 0.49, "orbital_moments_μB": {"spins along b": {"V": -0.036}, "spins along [−0.41 0 1]": {"V": -0.035}}}, "measured": ["Measured on VBO3 (R-3c): net moment 0.362 μB/atom (from static magnetisation).", "Measured on VBO3 (R-3c): saturation moment per atom 0.362 μB (single crystal, static magnetisation)."], "structure": {"cell": {"a": 3.131, "b": 7.257, "c": 4.397, "beta": 108.57}, "sites": [["V", "2a", 0, 0, 0], ["B", "2e", 0.2757, 0.25, 0.562], ["O", "2e", 0.1075, 0.25, 0.2352], ["O", "4f", 0.3612, 0.0885, 0.735]], "relaxed_in": "r²SCAN+U (U = 1 eV on V)", "starting_structure": "a calculated one from the Alexandria database"}, "ground_state": {"method": "r²SCAN+U", "program": "dft", "energy_above_hull_meV_per_atom": 45, "magnetic_order": "ferromagnetic"}, "notes_on_the_results": {"notes": ["These values may be far off, even in sign, since it is an insulator whose V has 2 of one spin's d orbitals, and none of the other's, over 80% full.", "Spin–orbit coupling is added to the collinear state by second variation. In r²SCAN the spin moments within atomic spheres are V 1.56 μB. This calculation leaves out the U, so its moments and gap differ from the ground state's. Without spin–orbit coupling, and on a rough k-mesh, the gap is about 0.9 eV.", "The easiest direction comes out as b. Spins along [−0.41 0 1] cost 0.0191 meV per magnetic atom more, and along [1 0 0.40], the hardest, 0.1559. The barrier between the first two is K = 0.065 MJ/m³. K is less than semilocal functionals usually miss by in an insulator, so which direction is easier isn't settled.", "In meV per magnetic atom, the energy along [−0.41 0 1] less that along b is made of +0.0183 from spin–orbit coupling in second variation and +0.0008 from the dipolar fields between the atoms (without a sample's shape). Half the change in each element's spin–orbit energy is V +0.0195, B +0.0000, O −0.0011. That splits what two elements cause together equally between them, and would add up to the first part if second order were exact.", "Orbital moments are means over a site's atoms, projected on orthogonalised (Löwdin) atomic orbitals, in second variation, and positive where parallel to the atom's spin.", "The anisotropy field 2|K|/M would be 0.331 T and the hardness 0.58, but no field, magnetic hardness or energy product is given as a value, since K's sign isn't settled.", "The dipolar part is summed over the spin density of the run without spin–orbit coupling. It leaves out each atom's field on itself, taking an atom to be all the points that lie nearest to it. With touching spheres as the atoms, it would be +0.0025 meV per magnetic atom, in place of +0.0008.", "In its projected form, r²SCAN sees the spin density only along the direction that is being tested, so a tilt of the spins away from that direction has no exchange field. Symmetry lets the spins cant when they lie along some of these directions. The projected form leaves out the energy of that canting, which can exceed the whole anisotropy, and reverse its sign. Second variation in the multicollinear form, which includes canting but can also give an ion a false anisotropy, above all one of spin ½, would make the whole energy along [−0.41 0 1] less that along b +0.0011 meV per magnetic atom, in place of +0.0191, and [0.43 0 1] the easiest direction.", "The finest k-mesh has 1,440 points, with a smearing of 0.05 eV. The directions are compared by their free energies at that smearing. The PAW data and the cutoff, of 594 eV, are the defaults of the DFT code.", "The anisotropy is for 0 K, and includes the dipolar energy. We haven't tested the orbital moments against measurements. The anisotropy belongs to the distorted crystal, and can be quite different in space group Cmcm, with which the relaxation began.", "The remaining notes are on the crystal's structure and ground state.", "The crystal's relaxation began in space group Cmcm with 10 atoms in the primitive cell, and didn't keep that symmetry.", "The crystal lies 45 meV per atom above another structure of this formula, a measured one (COD 7209472) in space group R-3c."]}, "run_times": {"this_property": ["r²SCAN single point, 2 runs (10 atoms, spin-polarised): 16 s (96 k-points) and 20 s (180 k-points) on 4 vCPUs (Intel Xeon).", "NumPy and SciPy, dipolar sum over the spin density: 6 s on 4 vCPUs (Intel Xeon).", "r²SCAN single point with force-theorem magnetic anisotropy, continued from the converged state, 2 runs (10 atoms, 180 k-points, 1,440-point k-mesh for the non-self-consistent bands, spin-polarised): 4.0 to 5.8 min each on 4 vCPUs (Intel Xeon).", "Together these used 42 vCPU-minutes."]}}